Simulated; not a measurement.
{"material": "amorphous Ta₂O₅", "defect": "Ti in place of Ta", "method": "These results are calculated by density functional theory, in the hybrid HSE06 unless a key names another functional. The film is modelled by 6 periodic cells, with no surface, which were chosen from 8 for a low energy and a wide gap. First the learned potential PET-MAD-S 1.6 quenched them from the melt at about 70 K/ps, with springs to keep hot anions from pairing. r²SCAN then aged each by keeping whichever of over 100 local disturbances lowered it, and r²SCAN+rVV10 relaxed it to zero stress. Plain r²SCAN then relaxed its atoms once more. Each site is a random Ta atom of a cell. The film only relaxes about the defect, and isn't melted or annealed with it, so an impurity that was there during growth may be bonded otherwise. Our plane-wave PAW DFT code relaxed each charge at fixed volume and spin, first in r²SCAN (500 eV) from distorted starts and from the neighbouring charges' structures, and then in HSE06 (450 eV) from the best of those, at Γ. Spin–orbit coupling and zero-point motion are left out. Charged cells have Kumagai and Oba's correction, and vertical levels that of Gake et al., both in our own code, with the film's dielectric constants from perturbation theory in r²SCAN, at Γ in one to three of its cells.", "known_error": "In our tests, mostly on vacancies, H and main-group guests in oxides and nitrides, a site's thermodynamic level in HSE06 moved by 0.05 eV in VASP at the same structures (root mean square), by 0.2 in a cell four times as large, and by 0.2 with 60% more starts, which moved a mean of six sites by 0.1. Most hardly moved, and a few by 1 eV or more. Those starts moved HSE06's vertical levels by 0.4 eV, and formation energies in both HSE06 and r²SCAN by 0.2, apart from two sites in Si₃N₄. Where we compared them, HSE06's gaps of such cells lay from about 1.5 eV under measured ones (SiO₂ and AlN) to about 1 over (Nb₂O₅), so whether a level near an edge is in a real film's gap isn't settled.", "check_against_measurements": "In HSE06, eleven vertical levels in amorphous oxides were 0.9 eV from measured absorption, photoemission and detrapping energies (root mean square), which misses our bar of 0.6, though an absorption also has the attraction that these leave out. The error in a change was 1.2 eV, against 2.1 for predicting none. HSE06's thermodynamic levels in two silicate glasses failed against redox potentials in melts: under 80% of pairs were in order, and changes were worse than predicting none. A melt compensates each charge and these cells don't, and the errors follow the defect's charge, by about 1 eV for each unit.", "definitions": "A level is the Fermi level at which two relaxed charges are equal in energy, whatever barrier lies between them. A vertical level keeps the atoms of its first charge, and has no attraction between electron and hole. Each method's edges are its own highest filled and lowest empty levels of the same cell with nothing added. They can be tail states, and they and the film's own traps can lie on the miscoordinated atoms that a fast quench leaves. U is the level at which a charge gains an electron less that at which it loses one. It is given only at sites where every carrier is on or beside the defect, and the spin on the Ti changes in both steps with no bond between anions made or broken, so its mean needn't be the difference of the mean levels. A carrier counts as spread if under about half of it lies in a sphere of 15 atoms' volume. So small a cell can't hold a shallow, hydrogen-like state. A state with no unpaired electron is spin-restricted. Each method has its own state of each charge, which is the lowest that it found, except that one with a spread carrier has to be 0.7 eV lower to count, and one with a carrier trapped elsewhere 0.5 eV. Charges that weren't tried can be lower, as the film itself can trap further carriers. A bond is any contact within 0.45 Å of the covalent radii's sum that no third atom bridges at over 80°. Formation energies have the Fermi level at the method's own valence edge, and exchange atoms with ω-Ti and bcc Ta. They leave out what the glass itself gained, where undoing the defect shows a gain. If the Ti held all the change, its formal valence would be the charge plus 5. An atom's spin or share is that in its Voronoi cell.", "charges_tried": ["0", "−1", "−2", "−3"], "site": "4 of 6", "place_angstrom": [9.17, 4.08, 8.09], "bonds_of_the_Ta_that_was_there_in_r2scan": "O at 1.80, O at 1.93, O at 1.94, O at 1.96, O at 1.98 Å", "the_host_cells_atoms_by_number_of_bonds_in_r2scan": {"O": {"2": 60, "3": 15}, "Ta": {"4": 1, "5": 14, "6": 14, "7": 1}}, "structure_before_relaxing_made_from_the_r2scan_host": {"lattice_angstrom": [[11.385, -0.149, 0.019], [-0.15, 11.592, -0.033], [0.018, -0.032, 11.585]], "positions_angstrom": {"O1": [10.08, 2.67, 7.03], "O2": [6.6, 0.81, 3.03], "O3": [1.36, 6.99, 7.25], "O4": [3.78, 0.42, 7.86], "O5": [0.48, 7.33, 9.8], "O6": [8.26, 4.22, 11.68], "O7": [0.49, 2.14, 9.58], "O8": [6.89, 9.37, 9.47], "O9": [7.6, 3.61, 7.08], "O10": [2.51, 10.36, 0.51], "O11": [4.69, 9.65, 7.81], "O12": [7.02, 8.35, 1.96], "O13": [11.04, 9.82, 5.12], "O14": [7.84, -1.3, 3.63], "O15": [6.18, 9.3, 5.57], "O16": [6.3, 3.47, 1.63], "O17": [4.39, 12.11, 4.33], "O18": [3.3, 6.65, 11.03], "O19": [7.62, 5.57, 5.23], "O20": [2.9, 8.93, 9.8], "O21": [3.16, 3.26, 3.51], "O22": [10.96, 4.2, 2.57], "O23": [5.86, 11.61, 6.14], "O24": [5.0, 9.76, 3.15], "O25": [5.49, 5.91, 6.39], "O26": [0.71, 3.21, 4.6], "O27": [2.99, 5.38, 8.45], "O28": [10.39, 6.23, 0.28], "O29": [1.05, 8.03, 0.74], "O30": [7.23, 1.32, 10.94], "O31": [9.91, 0.61, 10.91], "O32": [1.83, 5.92, 3.08], "O33": [3.13, 7.97, 2.15], "O34": [2.7, 1.44, 5.53], "O35": [10.83, 11.57, 8.2], "O36": [8.93, 3.02, 9.53], "O37": [5.44, 6.15, 1.56], "O38": [9.92, 4.56, 5.12], "O39": [10.57, 9.06, 7.38], "O40": [4.81, 8.71, 12.05], "O41": [4.74, -0.13, -0.85], "O42": [8.76, 2.34, 4.22], "O43": [1.4, 4.73, 10.34], "O44": [5.26, 4.44, 10.68], "O45": [5.44, 7.28, 4.06], "O46": [7.19, 8.03, 7.38], "O47": [10.53, 6.99, 5.65], "O48": [8.61, 5.39, 2.57], "O49": [8.7, 2.24, 1.59], "O50": [7.46, 10.57, 0.38], "O51": [10.63, 3.26, 0.09], "O52": [1.69, 3.47, 1.33], "O53": [5.51, 6.9, 9.08], "O54": [4.97, 2.94, 6.67], "O55": [10.93, 4.89, 8.23], "O56": [8.29, 5.77, 8.56], "O57": [1.56, 8.15, 4.63], "O58": [6.59, 11.63, 8.61], "O59": [1.82, 9.71, 7.11], "O60": [1.99, 11.42, 9.68], "O61": [3.05, 2.33, 10.8], "O62": [9.18, 7.98, 10.01], "O63": [1.12, 0.97, 0.16], "O64": [9.67, 8.7, 1.1], "O65": [7.14, 6.5, 11.04], "O66": [0.72, 9.73, 2.76], "O67": [3.63, 1.03, 1.75], "O68": [6.24, 3.42, 4.28], "O69": [1.26, 0.86, 3.19], "O70": [10.63, 0.6, 5.22], "O71": [8.32, 10.63, 6.8], "O72": [10.82, 6.96, 3.08], "O73": [11.19, 9.85, 10.6], "O74": [8.25, 7.74, 4.51], "O75": [9.77, 11.05, 2.4], "Ta76": [10.14, 10.75, 6.67], "Ta77": [4.39, 1.2, 6.33], "Ta78": [6.02, 10.81, 4.24], "Ta79": [3.07, 0.58, 0.01], "Ta80": [1.41, 4.15, 3.03], "Ta81": [7.3, 2.46, 2.95], "Ta82": [11.18, 10.98, 3.55], "Ta83": [1.27, 3.03, 11.06], "Ta84": [6.26, 4.25, 5.96], "Ta85": [4.24, 5.78, 9.75], "Ta86": [8.92, 2.14, 11.29], "Ta87": [6.42, 4.98, 0.48], "Ta88": [9.8, 4.78, 1.17], "Ta89": [3.02, 1.44, 3.56], "Ta90": [6.43, 11.18, 10.41], "Ta91": [1.08, 5.91, 8.8], "Ta92": [5.16, 7.96, 2.25], "Ta93": [10.33, 2.7, 5.2], "Ta94": [8.29, 9.75, 1.81], "Ta95": [1.19, 7.81, 2.8], "Ta96": [0.49, 8.29, 6.22], "Ta97": [10.72, 8.1, 11.14], "Ta98": [2.96, 10.22, 8.42], "Ta99": [6.54, 9.98, 7.49], "Ta100": [7.51, 7.32, 9.38], "Ta101": [2.94, 8.55, 11.71], "Ta102": [0.22, 0.26, 10.04], "Ta103": [6.63, 7.31, 5.51], "Ta104": [9.4, 6.22, 4.26], "Ti105": [9.17, 4.08, 8.09]}}, "gap_in_hse06_ev": 5.05, "gap_in_r2scan_ev": 3.94, "levels": [{"charges": "0/−1", "above_valence_edge_in_hse06_ev": 0.94, "below_conduction_edge_in_hse06_ev": 4.11, "above_valence_edge_in_r2scan_ev": 0.22, "notes_on_hse06": ["Here the spin changes on the atoms beside the Ti, and hardly on the Ti itself."]}, {"charges": "−1/−2", "above_valence_edge_in_hse06_ev": 4.52, "below_conduction_edge_in_hse06_ev": 0.53, "above_valence_edge_in_r2scan_ev": 3.88}, {"charges": "−2/−3", "above_valence_edge_in_hse06_ev": 4.96, "below_conduction_edge_in_hse06_ev": 0.09, "above_valence_edge_in_r2scan_ev": 4.11, "notes_on_hse06": ["Here a carrier lies mainly on the film's atoms beyond the defect's first neighbours at charge −3, in a trap that the film has anyway or that the defect made."]}], "vertical_levels": [{"from_charge": "0", "to_charge": "−1", "above_valence_edge_in_hse06_ev": 2.83, "below_conduction_edge_in_hse06_ev": 2.22}, {"from_charge": "−2", "to_charge": "−1", "above_valence_edge_in_hse06_ev": 3.32, "below_conduction_edge_in_hse06_ev": 1.74}], "states_in_hse06": [{"charge": "0", "unpaired_electrons": 1, "carriers": "on or beside the defect", "lowest_of_the_charges_tried_at_fermi_levels": "below 0.94 eV", "formation_energy_in_r2scan_ev": 2.04, "bonds_of_the_added_Ti": "O at 1.73, O at 1.86, O at 1.87, O at 1.89, O at 2.12 Å", "atoms_with_most_spin": [{"atom": "O56", "spin": 0.86, "from_the_added_atom_angstrom": 2.1, "bonds": "Ta at 2.06, Ti at 2.12 Å"}], "other_minima": [{"uncorrected_energy_over_this_in_hse06_ev": -0.15, "unpaired_electrons": 1, "carriers": "some trapped elsewhere in the film"}, {"uncorrected_energy_over_this_in_hse06_ev": 0.64, "unpaired_electrons": 1}], "unpaired_electrons_tried_in_either_method": [1], "starts": {"HSE06": 3, "r²SCAN": 9}, "largest_force_ev_per_angstrom": 0.036, "relaxed_positions_of_atoms_that_moved_over_0.15_angstrom": {"O9": [7.55, 3.9, 7.33], "O49": [8.7, 2.39, 1.56], "O53": [5.53, 6.75, 8.99], "O68": [6.41, 3.4, 4.38], "Ta100": [7.42, 7.44, 9.43], "Ti105": [9.25, 3.95, 8.1]}}, {"charge": "−1", "unpaired_electrons": 0, "lowest_of_the_charges_tried_at_fermi_levels": "above 0.94 eV and below 4.52 eV", "formation_energy_in_r2scan_ev": 2.26, "correction_included_in_hse06_ev": 0.16, "bonds_of_the_added_Ti": "O at 1.73, O at 1.89, O at 1.91, O at 1.94, O at 1.99 Å", "unpaired_electrons_tried_in_either_method": [0], "starts": {"HSE06": 2, "r²SCAN": 9}, "largest_force_ev_per_angstrom": 0.015}, {"charge": "−2", "unpaired_electrons": 1, "carriers": "on or beside the defect", "lowest_of_the_charges_tried_at_fermi_levels": "above 4.52 eV and below 4.96 eV", "formation_energy_in_r2scan_ev": 6.13, "correction_included_in_hse06_ev": 0.44, "bonds_of_the_added_Ti": "O at 1.90, O at 1.98, O at 1.99, O at 2.00, O at 2.01 Å", "atoms_with_most_spin": [{"atom": "Ti105", "spin": 0.83}], "unpaired_electrons_tried_in_either_method": [1], "starts": {"HSE06": 1, "r²SCAN": 7}, "largest_force_ev_per_angstrom": 0.04, "relaxed_positions_of_atoms_that_moved_over_0.15_angstrom": {"O9": [7.4, 3.68, 7.21], "O17": [4.49, 12.23, 4.25], "O34": [2.67, 1.27, 5.45], "O49": [8.77, 2.55, 1.55], "O54": [4.83, 2.97, 6.52], "O55": [11.03, 4.81, 8.31], "O68": [6.42, 3.39, 4.3], "Ta86": [8.91, 2.22, 11.12]}}, {"charge": "−3", "unpaired_electrons": 2, "carriers": "some trapped elsewhere in the film", "lowest_of_the_charges_tried_at_fermi_levels": "above 4.96 eV", "formation_energy_in_r2scan_ev": 10.24, "correction_included_in_hse06_ev": 0.77, "bonds_of_the_added_Ti": "O at 1.90, O at 1.98, O at 2.01, O at 2.01, O at 2.01 Å", "atoms_with_most_spin": [{"atom": "Ti105", "spin": 0.83}, {"atom": "Ta89", "spin": 0.36, "from_the_added_atom_angstrom": 7.5, "bonds": "O at 1.84, O at 1.96, O at 1.97, O at 1.98, O at 1.99 Å"}, {"atom": "Ta77", "spin": 0.21, "from_the_added_atom_angstrom": 5.9, "bonds": "O at 1.88, O at 1.88, O at 1.92, O at 2.02, O at 2.04 Å"}], "other_minima": [{"uncorrected_energy_over_this_in_hse06_ev": 0.15, "unpaired_electrons": 2}, {"uncorrected_energy_over_this_in_hse06_ev": 0.79, "unpaired_electrons": 0, "carriers": "some spread over the cell"}], "unpaired_electrons_tried_in_either_method": [0, 2], "starts": {"HSE06": 4, "r²SCAN": 11}, "largest_force_ev_per_angstrom": 0.03, "relaxed_positions_of_atoms_that_moved_over_0.15_angstrom": {"O2": [6.78, 0.76, 2.87], "O9": [7.35, 3.66, 7.19], "O17": [4.62, 12.28, 4.2], "O34": [2.59, 0.85, 5.42], "O49": [8.78, 2.56, 1.53], "O54": [4.75, 2.97, 6.44], "O68": [6.42, 3.36, 4.28], "Ta77": [4.33, 1.17, 6.16], "Ta86": [8.92, 2.24, 11.1]}}]}